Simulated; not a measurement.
{"film": "amorphous sp²-bonded BN", "guest": "Rb", "charge": "+1", "method": "Plane-wave PAW DFT in our DFT code, at Γ, in fixed periodic cells with one added atom of the guest. Many starts were proposed by a learned potential, and r²SCAN found every structure here, with a cutoff of 330 eV, coarse grids and a held total spin. Energies are single points at those structures, with a free spin and the program's search for lower electronic states, in r²SCAN, r²SCAN+rVV10 and PBEsol at 570 eV, and in HSE06 and DD-PBE0 at 510 eV. (The cutoffs are smooth, and the program's warnings quote their upper ends, 10% higher.) Another method may prefer another site, spin or path than r²SCAN's. DD-PBE0 is PBE0 with 1/ε∞ of exact exchange, here 0.27. A full shell with a wide gap was tested for a magnetic state only in r²SCAN. There is no spin–orbit coupling, and no thermal or zero-point term. A cell's highest filled and lowest empty Kohn–Sham levels are given where they lie at the guest, shifted for its images, which can put them outside the gap.", "cells": "The film is modelled by 5 periodic cells, with no surface, which were chosen from 12 for a low energy and a wide gap. Each was built from chosen groups, with no dangling bond, by Wooten, Winer and Weaire's bond switching on our own rough springs, at a chosen 2.1 g/cm³, so its chemistry is assumed, and a deposited film has more defects. The learned potential PET-MAD-S 1.6 then relaxed each, with or without a brief anneal, and kept whichever of 20 or more local disturbances lowered it, and r²SCAN+rVV10 relaxed it to zero stress. This record uses 3 of them.", "check_against_measurements": "This film and charge haven't been checked. In the method's main check, which it missed, singly charged ions' barriers in SiO₂ and As₂Se₃ were about a quarter too low. Six looser comparisons were from 56% too low to 31% too high, and four disputed or doubtful measurements were missed by factors of 2 to 9.", "known_errors": "Cells' barriers scatter by a median 21% of their mean. A missed chain leaves a barrier too high, and a missed site too low. Searched twice as hard from another seed, 11 barriers under 2.8 eV moved by a mean of 7% (37% at worst). Higher ones are usually too high: 11 moved by a mean of 12% (39% at worst), mostly downwards. The RPA, at r²SCAN's structures, differed from 113 full shells' barriers by a mean of 4%, and VASP's r²SCAN from 14 barriers by 1%. In cells four times as large, 9 barriers at charge +1 moved by a mean of 1.4%, and 3 other saddles weren't found again. Real films have rarer and deeper traps, and other defects, than a few small cells do.", "film_alone": {"atoms_in_a_cell": {"B": 66, "N": 66}, "density_g_per_cm3": 2.14, "r²SCAN_permittivity_at_Γ_as_a_median_of_three_cells": {"static": 5.74, "optical": 3.69}, "gap_at_Γ_eV": {"r²SCAN": 2.53, "r²SCAN+rVV10": 2.5, "PBEsol": 1.99, "HSE06": 3.39, "DD-PBE0": 4.33}, "flaws_summed_over_these_cells": {"B with 4 bonds": 2}}, "definitions": "A cell's barrier is the highest top on the lowest chain of hops found that takes the guest from its lowest site to a site at least 10 Å away, and counts from the lowest site. The search, in r²SCAN, pulled the guest from the low sites in many directions, ran elastic bands between some of them, converged the saddles that mattered, and relaxed to both sides of each. The other methods were run only at the first site and r²SCAN's one or two highest tops, so they can miss their own highest. It's that atom's own barrier, with no field and no other defect. The charge is the whole cell's, and the barrier has no correction for its images. The film's strain energy is that of its atoms as they stand, with the guest taken away, over the untouched film. Its lasting change compares the last site with the first, each emptied and relaxed. Two of the film's atoms count as bonded up to 0.33 Å over their covalent radii's sum, unless both are Si, Ge, B or P and they share two or more N, O or C neighbours. A bond is listed as broken or made only if their distance also changes by over 0.5 Å, and a metal's contacts with metals, Si or Ge aren't listed.", "this_charge's_mean_energy_over_the_stablest_at_mid-gap_eV": {"r²SCAN": 0.0, "HSE06": 0.0}, "methods_spread_percent_of_r²SCAN's": 11, "methods_agree_on_the_cells'_order": true, "by_cell": {"cell 1": {"search": "5 paths that a learned potential proposed, 136 pulls and 4 bands met 46 sites and 20 converged saddles, in 10,165 force calls, of which the last 4,768 gained little or nothing.", "r²SCAN": {"lowest_site": {"film's_bonds_changed": {"broken": {"B–N": 2}, "made": {"B–N": 3}}, "neighbours_Å": "N 3.05, N 3.09, B 3.10, B 3.18", "guest's_Bader_charge_e": 0.87, "cell's_moment_μB": 0, "film's_strain_energy_eV": -0.47, "atoms_within_3.6_Å_of_the_guest_xyz": "N -1.66 -0.90 2.39; N 0.96 2.93 0.19; B 2.91 -1.07 0.22; B -1.93 -2.00 1.52; B -2.11 -0.16 -2.38; B 0.06 3.09 -0.95; N 2.81 -0.50 1.54; N -1.19 -1.19 -2.84; N -1.40 2.90 -0.83; N -1.80 1.24 -2.68; N -2.85 -1.96 0.41; N 3.39 -0.36 -0.94; B -0.55 -1.00 3.36"}, "highest_top": {"distance_from_the_lowest_site_Å": 7.0, "film's_bonds_changed_since_then": {"broken": {"B–N": 2}, "made": {"B–N": 2}}, "neighbours_Å": "N 2.45, B 2.64, N 2.66, N 2.70, B 2.71, B 2.74, N 2.75, B 2.86, N 2.88, B 2.89", "guest's_Bader_charge_e": 0.79, "cell's_moment_μB": 0, "highest_filled_level": {"over_the_film's_valence_edge_eV": 0.24, "share_on_the_guest": 0.02}, "film's_strain_energy_eV": 2.58, "atoms_within_3.6_Å_of_the_guest_xyz": "N 1.70 1.73 -0.37; B 0.58 -2.45 0.78; N -1.82 1.72 0.89; N -0.91 -2.41 0.80; B 0.41 -2.16 -1.59; B -0.63 2.46 1.01; N -1.02 -1.95 -1.65; B 0.91 0.02 -2.71; N -0.52 0.20 -2.82; B -0.03 0.82 2.77; N 1.30 0.32 2.69; B -2.52 1.66 -0.40; N 1.04 -2.86 -0.52; N 1.31 -1.37 -2.44; N -1.32 0.18 2.81; B -1.39 -1.00 -2.66; N 1.62 -2.09 1.76; B -2.30 0.88 2.02; B -1.54 -2.76 -0.56; N 0.18 2.26 2.35; B 1.40 2.96 0.07; B 2.47 1.57 -1.49; N -0.13 3.29 0.00; N -1.94 2.07 -1.72; B 1.80 1.67 2.34; N 1.89 1.07 -2.74; B 1.83 -1.10 2.82; B -1.49 1.36 -2.92"}, "hops": [{"top_eV": 3.27, "neighbours_at_the_top_Å": "B 2.45, N 2.50, N 2.50, N 2.59, N 2.65, B 2.71, N 2.78, B 2.88", "next_site_eV": 2.74, "neighbours_there_Å": "N 2.53, N 2.59, N 2.65, B 2.67, N 2.68, N 3.02", "guest_moves_Å": 4.9, "film's_largest_move_Å": 1.0, "lesser_sites_passed": 1}, {"top_eV": 3.82, "neighbours_at_the_top_Å": "B 2.68, N 2.71, N 2.74, B 2.78, N 2.83, B 2.85, N 2.86, N 2.94, B 3.05, B 3.25, N 3.30", "next_site_eV": 3.23, "neighbours_there_Å": "B 2.74, N 2.75, B 2.85, N 2.87, B 2.87, N 2.94, B 3.11, N 3.13, B 3.14, B 3.15", "guest_moves_Å": 0.9, "film's_largest_move_Å": 1.4}, {"top_eV": 4.11, "neighbours_at_the_top_Å": "B 2.70, N 2.78, N 2.82, B 2.86, B 2.86, N 2.92, N 2.98, B 3.08, B 3.10", "next_site_eV": 2.85, "neighbours_there_Å": "B 2.68, N 2.76, B 2.80, B 2.85, N 2.88, N 2.97, B 2.97, B 3.03, N 3.09", "guest_moves_Å": 0.2, "film's_largest_move_Å": 1.4}, {"top_eV": 4.56, "neighbours_at_the_top_Å": "N 2.45, B 2.64, N 2.66, N 2.70, B 2.71, B 2.74, N 2.75, B 2.86, N 2.88, B 2.89", "next_site_eV": 3.51, "neighbours_there_Å": "N 2.58, N 2.62, B 2.63, N 2.65, B 2.71, B 2.71, N 2.74, N 2.75, B 2.75, B 2.80, N 2.90", "guest_moves_Å": 1.6, "film's_largest_move_Å": 2.3, "lesser_sites_passed": 2}, {"top_eV": 4.46, "neighbours_at_the_top_Å": "N 2.49, B 2.56, N 2.58, N 2.61, B 2.66, N 2.75, N 2.80", "next_site_eV": 0.74, "neighbours_there_Å": "B 2.99, B 3.07, N 3.08, N 3.14, N 3.19, B 3.20", "guest_moves_Å": 4.9, "film's_largest_move_Å": 0.7}], "film's_bonds_changed_at_the_end": {"broken": {"B–N": 3}, "made": {"B–N": 2}}, "lasting_change_in_the_film_eV": 0.6}}, "cell 2": {"search": "8 paths that a learned potential proposed, 388 pulls (45 of them drawing together atoms of the film that had lost a bond) and 12 bands met 89 sites and 62 converged saddles, in 21,537 force calls, of which the last 7,462 gained little or nothing.", "r²SCAN": {"lowest_site": {"film's_bonds_changed": {"broken": {"B–N": 4}, "made": {"B–N": 5}}, "neighbours_Å": "N 2.77, N 2.89, B 2.96, N 3.20, B 3.27, N 3.28, B 3.46", "guest's_Bader_charge_e": 0.84, "cell's_moment_μB": 0, "highest_filled_level": {"over_the_film's_valence_edge_eV": -0.43, "share_on_the_guest": 0.01}, "film's_strain_energy_eV": -2.98, "atoms_within_3.6_Å_of_the_guest_xyz": "N -0.73 -2.64 0.44; N 0.74 -0.75 -2.69; B -1.73 1.33 2.00; N -0.80 0.79 2.93; B 0.08 0.48 -3.11; N 1.62 -2.76 -0.09; N -1.35 0.61 -2.88; N -2.80 0.38 1.63; B 1.81 2.03 1.82; N -1.47 2.60 1.36; N 1.04 2.95 0.99; B -0.11 -1.95 -2.65; B 0.49 -3.19 0.76; B 2.19 -0.76 -2.42; B -2.59 -1.03 2.02; B 3.40 0.26 0.59; B -2.15 -0.59 -2.67; N 2.98 1.47 1.14; N 3.14 -1.07 1.18; B -2.04 2.93 0.08; B 1.69 -2.79 -1.49"}, "highest_top": {"distance_from_the_lowest_site_Å": 3.6, "film's_bonds_changed_since_then": {"broken": {"B–N": 3}, "made": {"B–N": 1}}, "neighbours_Å": "N 2.50, B 2.55, N 2.88, B 2.95, B 2.98, B 3.22", "guest's_Bader_charge_e": 0.82, "cell's_moment_μB": 0, "film's_strain_energy_eV": -0.94, "atoms_within_3.6_Å_of_the_guest_xyz": "N 0.82 -0.63 2.27; B -0.72 0.03 -2.45; N 0.18 1.18 -2.45; N -0.15 -1.33 -2.45; B -0.32 0.01 2.77; N -0.44 1.42 2.47; B -2.24 -1.92 -0.21; B 0.72 2.12 1.97; B 2.08 0.09 2.25; N -3.06 -0.75 -0.35; B 0.67 2.46 -1.95; B 0.98 -2.07 2.25; B 1.22 2.98 0.11; N -1.80 -2.44 1.07; N 0.61 -2.99 1.23; B 1.29 -1.56 -2.59; N 1.86 2.52 -1.00; N 2.08 1.53 2.08; N -2.19 0.09 -2.57; N 2.12 -0.40 -2.73; B 1.45 0.79 -3.06; N 0.49 3.27 1.13"}, "hops": [{"top_eV": 2.25, "neighbours_at_the_top_Å": "N 2.55, N 2.61, N 2.67, B 2.68, N 2.76, N 3.39", "next_site_eV": 1.24, "neighbours_there_Å": "N 2.72, B 2.76, N 2.79, B 2.88, B 2.96, B 3.08, B 3.10, N 3.10, B 3.21, N 3.36, N 3.44", "guest_moves_Å": 6.0, "film's_largest_move_Å": 0.3}, {"top_eV": 3.23, "top_is": "the highest point of a pull or a band, as no saddle converged", "neighbours_at_the_top_Å": "B 2.53, N 2.58, N 2.69, N 2.77, B 2.78, B 2.80, N 2.83, N 2.93, B 3.31", "next_site_eV": 1.34, "neighbours_there_Å": "N 2.73, B 2.74, N 2.79, B 2.85, B 2.97, N 3.08, B 3.09, B 3.13, B 3.20, N 3.20, N 3.40", "guest_moves_Å": 0.0, "film's_largest_move_Å": 0.5}, {"top_eV": 3.16, "neighbours_at_the_top_Å": "N 2.56, N 2.61, N 2.67, B 2.68, N 2.82, N 3.36", "next_site_eV": 1.25, "neighbours_there_Å": "N 2.78, N 2.82, N 2.84, N 3.07, N 3.19, N 3.34, B 3.38, B 3.59", "guest_moves_Å": 5.9, "film's_largest_move_Å": 1.8, "lesser_sites_passed": 3}, {"neighbours_at_the_top_Å": "N 2.50, B 2.55, N 2.88, B 2.95, B 2.98, B 3.22", "next_site_eV": 2.74, "neighbours_there_Å": "N 2.63, N 2.63, B 2.69, B 2.77, N 2.88, N 2.90, N 3.05, N 3.13", "guest_moves_Å": 5.7, "film's_largest_move_Å": 1.5, "lesser_sites_passed": 4}, {"top_eV": 3.37, "neighbours_at_the_top_Å": "N 2.64, N 2.69, B 2.72, B 2.76, N 2.79, B 2.82, N 2.85, N 2.98, N 3.10", "next_site_eV": 2.37, "neighbours_there_Å": "N 2.64, B 2.71, N 2.73, N 2.74, B 2.77, B 2.79, B 2.80, N 2.87, N 3.01, N 3.03", "guest_moves_Å": 0.2, "film's_largest_move_Å": 0.9}, {"top_eV": 3.44, "neighbours_at_the_top_Å": "N 2.59, N 2.62, B 2.71, N 2.71, N 2.73, B 2.79, B 2.82, B 2.85, N 2.90, N 2.95", "next_site_eV": 1.01, "neighbours_there_Å": "N 2.71, N 2.82, B 2.88, N 3.08, B 3.17, N 3.27, N 3.35", "guest_moves_Å": 10.1, "film's_largest_move_Å": 0.2, "lesser_sites_passed": 1}], "film's_bonds_changed_at_the_end": {"broken": {"B–N": 3}, "made": {"B–N": 3}}, "lasting_change_in_the_film_eV": 0.44}}, "cell 3": {"search": "6 paths that a learned potential proposed, 148 pulls and 7 bands met 51 sites and 22 converged saddles, in 9,827 force calls, of which the last 4,876 gained little or nothing.", "r²SCAN": {"lowest_site": {"film's_bonds_changed": "none", "neighbours_Å": "N 2.92, N 2.97, N 3.01, B 3.03, N 3.11, N 3.13, N 3.16, B 3.19, N 3.45", "guest's_Bader_charge_e": 0.86, "cell's_moment_μB": 0, "film's_strain_energy_eV": 0.15, "atoms_within_3.6_Å_of_the_guest_xyz": "N -0.77 -2.77 0.51; N 1.36 -2.18 -1.48; N 1.83 2.34 0.46; B 1.66 2.31 -1.05; N -3.07 -0.44 0.29; N -1.85 -1.09 2.28; N -1.47 2.14 -1.81; N 2.24 1.27 -1.84; B -2.71 -0.07 1.67; B -1.88 -2.25 1.33; B 0.43 -3.16 1.27; N 1.81 -2.77 0.99; B 3.26 0.62 -1.00; B 2.55 -1.50 -1.96"}, "highest_top": {"distance_from_the_lowest_site_Å": 6.4, "film's_bonds_changed_since_then": {"broken": {"B–N": 2}, "made": {"B–N": 3}}, "neighbours_Å": "N 2.42, N 2.58, N 2.66, N 2.66, B 2.68, B 2.68, N 2.71, N 2.75, N 2.84", "guest's_Bader_charge_e": 0.77, "cell's_moment_μB": 0, "film's_strain_energy_eV": 2.51, "atoms_within_3.6_Å_of_the_guest_xyz": "N -1.17 1.82 1.09; N -1.25 -2.10 0.83; N 1.24 -1.57 -1.74; N 2.41 0.52 -1.01; B -0.05 2.60 0.59; B 1.67 -0.19 -2.09; B -0.02 -2.67 0.24; N 0.72 2.52 -0.72; N 1.33 -2.29 0.73; B -2.38 -1.41 0.12; B -2.42 1.38 0.41; N -2.78 -0.06 0.59; B 2.07 1.88 -0.53; B 2.03 -2.00 -0.52; B 0.07 -2.37 -2.07; B -1.28 1.56 2.52; B 1.36 -2.28 2.24; B 3.47 -0.27 -0.41; N -0.12 -3.37 -1.02"}, "hops": [{"top_eV": 2.13, "neighbours_at_the_top_Å": "N 2.93, N 2.96, N 3.00, B 3.01, N 3.08, N 3.09, N 3.15, B 3.17, N 3.42", "next_site_eV": 1.21, "neighbours_there_Å": "N 2.94, N 2.98, N 2.98, B 3.01, N 3.06, N 3.06, N 3.16, N 3.39", "guest_moves_Å": 0.1, "film's_largest_move_Å": 1.2}, {"top_eV": 5.71, "neighbours_at_the_top_Å": "N 2.42, N 2.58, N 2.66, N 2.66, B 2.68, B 2.68, N 2.71, N 2.75, N 2.84", "next_site_eV": 1.68, "neighbours_there_Å": "N 2.92, N 3.05, N 3.07, N 3.10, N 3.10, B 3.18, N 3.21", "guest_moves_Å": 10.3, "film's_largest_move_Å": 0.1}], "film's_bonds_changed_at_the_end": {"broken": {"B–N": 2}, "made": {"B–N": 3}}, "lasting_change_in_the_film_eV": 1.06}}}, "doubts": ["Some of these results are doubtful; see the notes after them."], "notes_on_the_results": {"doubts": ["In cell 1 the guest leaves the film damaged, so a lower way probably exists, which may be a collective one.", "In cell 2 the guest leaves the film damaged, so a lower way probably exists, which may be a collective one."]}, "run_times": ["further relaxations at one charge, in r²SCAN at the searches' cutoff, in our DFT code, 3 runs (133 atoms): 56 to 66 s each on one H100.", "a stretch of the search for hops, in r²SCAN at the searches' cutoff, in our DFT code, 6 runs (133 atoms): 229 to 1,244 s each on one H100.", "searches for saddles and their ends with a learned potential, and not DFT, 6 runs (133 atoms): 175 to 324 s each on one shared H100.", "saddles from proposed paths, in r²SCAN at the searches' cutoff, in our DFT code, 3 runs (133 atoms): 160 to 235 s each on one H100.", "single points in r²SCAN, with the search for lower states, in our DFT code, 11 runs (132 to 133 atoms): 68 to 241 s each on 8 vCPUs (AMD EPYC 9755).", "single points in r²SCAN, then r²SCAN+rVV10, then PBEsol, with the search for lower states, in our DFT code, 8 runs (133 atoms): 59 to 289 s each on 8 vCPUs (AMD EPYC 9755).", "single points in HSE06, then DD-PBE0, with the search for lower states, in our DFT code, 8 runs (133 atoms): 13 to 21 s each on one H100.", "relaxations of the film with the guest taken out, in r²SCAN at the searches' cutoff, in our DFT code, 3 runs (132 atoms): 249 to 380 s each on 4 vCPUs (AMD EPYC 9755)."]}